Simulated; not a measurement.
{"formula": "CoI2", "space_group": "P-3m1", "property": "the gap in a hybrid made for molecules, with unscreened exchange at long range", "method": {"name": "a long-range corrected hybrid, starting from the crystal as relaxed in r²SCAN+U+rVV10 (U = 2.3 eV on Co)", "program": "dft", "settings": {"hybrid": "LC-wPBE"}, "run_in": "LC-ωPBE", "as_run": ["The DFT code calculated the crystal as relaxed in r²SCAN+U+rVV10, with no atom moved and in its magnetic order, in LC-ωPBE, which has no exact exchange at short range and 100% at long range, on PBE."], "in_general": "CAM-B3LYP (Yanai et al., 2004) and LC-ωPBE (Vydrov and Scuseria, 2006) lack a crystal's screening. Spin–orbit coupling and zero-point motion are left out. Allowing for those, in our tests CAM-B3LYP's gaps were 1 to 3 eV too wide in semiconductors and main-group oxides, and LC-ωPBE's 4 to 5, reaching 5 and 7 with partly filled d shells. CAM-B3LYP was within about 1 eV in alkali halides and alkaline-earth fluorides. The DFT code gives the levels and the moments. Our own scripts find the band edges, taking levels between the k-mesh's points from a like hybrid of shorter range.", "caveats": ["Spin–orbit coupling, which is left out, may narrow this gap. In our tests on 207 iodides, pooled over methods from PBE and r²SCAN to hybrids and G₀W₀, it took 0.2 eV off the gap in the median, and up to 0.5."]}, "values": {"band_gap_by_LC-ωPBE_in_eV": 7.57}, "structure": {"cell": {"a": 4.039, "c": 6.642}, "sites": [["Co", "1a", 0, 0, 0], ["I", "2d", "1/3", "2/3", 0.2357]], "relaxed_in": "r²SCAN+U+rVV10 (U = 2.3 eV on Co)", "starting_structure": "a calculated one from the Materials Project"}, "notes_on_the_results": {"notes": ["The DFT code calculated the crystal as relaxed in r²SCAN+U+rVV10, with no atom moved and in its magnetic order, in LC-ωPBE, which has no exact exchange at short range and 100% at long range, on PBE.", "Band gap (LC-ωPBE): 7.57 eV, direct. That is in the zone of the magnetic cell, which is twice as large as the crystal's primitive cell and folds its bands. Spin–orbit coupling, which is left out, may narrow this gap. In our tests on 207 iodides, pooled over methods from PBE and r²SCAN to hybrids and G₀W₀, it took 0.2 eV off the gap in the median, and up to 0.5. r²SCAN+U+rVV10's own gap is 2.00 eV, and its least direct gap is 2.02 eV.", "Moments in LC-ωPBE: Co 2.65 (2.62 before) μB, with a net moment of 0.00 μB per formula unit."]}, "run_times": {"this_calculation": ["LC-ωPBE single point (6 atoms, 50 k-points, spin-polarised): 47 s on 16 vCPUs (AMD EPYC).", "The DFT code, double-range-separated hybrid single point with band energies (6 atoms, 50 k-points, bands at 5 k-points, spin-polarised): 1.8 min on 16 vCPUs (Intel Xeon).", "Together these used 41 vCPU-minutes."]}}